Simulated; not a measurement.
{"formula": "ZnFeF5", "space_group": "P2_1/c", "property": "electric field gradients and quadrupole couplings", "method": {"name": "r²SCAN+U (U = 2.5 eV on Fe)", "program": "dft", "known_error": "In our tests on 74 crystals, none a known magnet or with a U, 83 quadrupole couplings lay typically 10% from the measured ones, but small ones can be far off, and in four salts with nearly degenerate d orbitals Fe's Mössbauer splittings were mostly 1.6 to 3 times too large."}, "notes": ["The gradients are for atoms at rest. Vzz is the tensor's principal value of largest size. A coupling is the size of eQVzz/h, for the isotope's tabulated quadrupole moment Q (Stone, IAEA, INDC(NDS)-0833, 2021). A site's number counts its element's sites in the structure's order.", "The gradients are those of the magnetic state, whose order, uneven filling of the orbitals or slight distortion can give a site a gradient or an asymmetry that the structure's symmetry forbids. Where it makes a site's atoms differ, the largest is given. An NQR line leaves out the hyperfine field of that order, which would split it.", "The remaining notes are on the crystal's structure and ground state.", "In our tests on five chlorides and bromides, the gap in r²SCAN with a U was up to 1.5 eV too narrow. We have tested no fluoride, whose gap may be several eV too narrow.", "r²SCAN+U can choose the wrong magnetic order, or give one to a crystal that really has none."], "structure": {"cell": {"a": 5.102, "b": 9.712, "c": 7.465, "beta": 108.78}, "sites": [["Zn", "4e", -0.0092, -0.0063, 0.2763], ["Fe", "4e", 0.407, 0.2394, 0.1246], ["F", "4e", 0.1018, 0.1152, 0.1019], ["F", "4e", 0.1537, 0.108, 0.5177], ["F", "4e", 0.2763, 0.6439, 0.8333], ["F", "4e", 0.3603, 0.5874, 0.2794], ["F", "4e", 0.3619, 0.1931, 0.8618]], "relaxed_in": "r²SCAN+U (U = 2.5 eV on Fe)", "starting_structure": "a calculated one from the Alexandria database"}, "values": {"sites": {"Zn": {"Vzz_1e21_V_per_m2": 6.72, "asymmetry": 0.67, "Vzz_axis": "at 86° to its shortest bond (to F)", "isotope": "67Zn", "quadrupole_coupling_size_MHz": 19.8, "highest_NQR_line_MHz": 5.54}, "Fe": {"Vzz_1e21_V_per_m2": 3.37, "asymmetry": 0.18}, "F1": {"Vzz_1e21_V_per_m2": 9.83, "asymmetry": 0.48}, "F2": {"Vzz_1e21_V_per_m2": -8.08, "asymmetry": 0.79}, "F3": {"Vzz_1e21_V_per_m2": 13.1, "asymmetry": 0.05}, "F4": {"Vzz_1e21_V_per_m2": 11.6, "asymmetry": 0.12}, "F5": {"Vzz_1e21_V_per_m2": 9.58, "asymmetry": 0.62}}}, "ground_state": {"method": "r²SCAN+U", "program": "dft", "energy_above_hull_meV_per_atom": 54, "magnetic_order": "antiferromagnetic"}, "run_times": {"this_property": ["r²SCAN+U single point with electric field gradients (56 atoms, 60 k-points, spin-polarised): 2.5 min on 16 vCPUs (AMD EPYC)."]}}